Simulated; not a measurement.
{"formula": "Sc5NSe4", "space_group": "I4/m", "property": "band gap", "method": {"name": "HSE06, without phonons or spin–orbit coupling", "program": "dft", "known_error": "In our tests HSE06 left no gap in two magnets that are measured to have one of about 1 eV or more."}, "notes": ["The calculation keeps the crystal's symmetry, so it could miss a gap that needs orbitals or charges to order, or atoms to pair."], "caution": "The crystal's structure or ground state is in some doubt; see the notes after the results.", "structure": {"cell": {"a": 8.411, "c": 5.301}, "sites": [["Sc", "2a", 0, 0, 0], ["Sc", "8h", 0.2524, 0.4139, 0], ["N", "2b", 0, 0, 0.5], ["Se", "8h", 0.0939, 0.6949, 0]], "relaxed_in": "r²SCAN", "starting_structure": "a calculated one from the Alexandria database"}, "values": {"band_gap_eV": 0.0}, "ground_state": {"method": "r²SCAN", "program": "dft", "energy_above_hull_meV_per_atom": 107, "band_gap_eV": 0.0, "magnetic_order": "ferromagnetic", "kind_of_order_is_decided_in_this_method": false}, "notes_on_the_results": {"notes": ["Neither spin has a gap at the Fermi level in HSE06.", "The remaining notes are on the crystal's structure and ground state.", "The magnetic order is undecided, since the lowest states are too close to rank with confidence. DFT often gives a metal weak moments that the real one lacks, so this one's may not be real."]}, "run_times": {"this_property": ["HSE06 single point with band energies (10 atoms, 5×5×5 k-mesh, bands at 10 k-points, spin-polarised): 2.0 min on 16 vCPUs (Intel Xeon)."]}}